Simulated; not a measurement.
{"formula": "Ba3Cr2ZrO9", "space_group": "C2", "property": "electric field gradients and quadrupole couplings", "method": {"name": "r²SCAN+U (U = 1 eV on Cr)", "program": "dft", "known_error": "In our tests on 74 crystals, none a known magnet or with a U, 83 quadrupole couplings lay typically 10% from the measured ones, but small ones can be far off, and in four salts with nearly degenerate d orbitals Fe's Mössbauer splittings were mostly 1.6 to 3 times too large."}, "notes": ["The gradients are for atoms at rest. Vzz is the tensor's principal value of largest size. A coupling is the size of eQVzz/h, for the isotope's tabulated quadrupole moment Q (Stone, IAEA, INDC(NDS)-0833, 2021). A site's number counts its element's sites in the structure's order.", "The gradients are those of the magnetic state, whose order, uneven filling of the orbitals or slight distortion can give a site a gradient or an asymmetry that the structure's symmetry forbids. Where it makes a site's atoms differ, the largest is given. An NQR line leaves out the hyperfine field of that order, which would split it.", "The remaining notes are on the crystal's structure and ground state.", "r²SCAN+U can choose the wrong magnetic order, or give one to a crystal that really has none.", "With a U, an order of the d orbitals can distort a crystal far more than it really does."], "caution": "Some of these results are doubtful; see the notes after them.", "structure": {"cell": {"a": 9.778, "b": 5.708, "c": 6.96, "beta": 90.84}, "sites": [["Ba", "2a", 0, 0, 0], ["Ba", "4c", 0.1672, 0.4998, 0.6738], ["Cr", "4c", 0.1652, 0.4937, 0.1616], ["Zr", "2b", 0, 0.9998, 0.5], ["O", "2a", 0, 0.5063, 0], ["O", "4c", 0.0844, 0.2565, 0.3252], ["O", "4c", 0.0855, 0.7391, 0.3239], ["O", "4c", 0.177, 0.0025, 0.676], ["O", "4c", 0.2454, 0.2657, 0.0071]], "relaxed_in": "r²SCAN+U (U = 1 eV on Cr)", "starting_structure": "a calculated one from the Alexandria database"}, "values": {"sites": {"Ba1": {"Vzz_1e21_V_per_m2": -2.62, "asymmetry": 0.84, "isotope": "137Ba", "quadrupole_coupling_size_MHz": 15.0, "highest_NQR_line_MHz": 8.31}, "Ba2": {"Vzz_1e21_V_per_m2": -1.84, "asymmetry": 0.7, "isotope": "137Ba", "quadrupole_coupling_size_MHz": 10.5, "highest_NQR_line_MHz": 5.66}, "Cr": {"Vzz_1e21_V_per_m2": -4.95, "asymmetry": 0.63, "isotope": "53Cr", "quadrupole_coupling_size_MHz": 18.0, "highest_NQR_line_MHz": 9.56}, "Zr": {"Vzz_1e21_V_per_m2": 1.94, "asymmetry": 0.35, "isotope": "91Zr", "quadrupole_coupling_size_MHz": 8.26, "highest_NQR_line_MHz": 2.42}, "O1": {"Vzz_1e21_V_per_m2": 6.25, "asymmetry": 0.0, "Vzz_axis": "towards a neighbouring Cr", "isotope": "17O", "quadrupole_coupling_size_MHz": 3.87, "highest_NQR_line_MHz": 1.16}, "O2": {"Vzz_1e21_V_per_m2": 5.57, "asymmetry": 0.12, "Vzz_axis": "along its bonds to Cr and Zr", "isotope": "17O", "quadrupole_coupling_size_MHz": 3.45, "highest_NQR_line_MHz": 1.03}, "O3": {"Vzz_1e21_V_per_m2": 4.02, "asymmetry": 0.59, "Vzz_axis": "along its bonds to Cr and Zr", "isotope": "17O", "quadrupole_coupling_size_MHz": 2.49, "highest_NQR_line_MHz": 0.704}, "O4": {"Vzz_1e21_V_per_m2": 4.57, "asymmetry": 0.41, "Vzz_axis": "along its bonds to Cr and Zr", "isotope": "17O", "quadrupole_coupling_size_MHz": 2.83, "highest_NQR_line_MHz": 0.824}, "O5": {"Vzz_1e21_V_per_m2": 6.87, "asymmetry": 0.92, "Vzz_axis": "towards a neighbouring Cr", "isotope": "17O", "quadrupole_coupling_size_MHz": 4.26, "highest_NQR_line_MHz": 1.14}}}, "ground_state": {"method": "r²SCAN+U", "program": "dft", "energy_above_hull_meV_per_atom": 67, "magnetic_order": "antiferromagnetic"}, "notes_on_the_results": {"notes": ["By Löwdin's projections, O1's p orbital along the axis of Vzz holds 1.57 electrons, and the two across it 1.67 each on average; O2's p orbital along the axis of Vzz holds 1.56 electrons, and the two across it 1.70 each on average; O5's p orbital along the axis of Vzz holds 1.55 electrons, and the two across it 1.68 each on average. These counts move charge from anions to cations, so they compare only between sites with like neighbours, and to about 0.03 electron. In our tests an imbalance of under 0.2 electron followed the gradient poorly.", "Where the asymmetry is near 1, Vzz's sign and axis say little.", "The remaining notes are on the crystal's structure and ground state.", "The crystal's relaxation began in space group P-3m1 with 15 atoms in the primitive cell, and didn't keep that symmetry.", "The electrons with a U may settle in several states, and this is the lowest that a search found in this cell.", "In our tests on oxides of tetravalent or pentavalent Cr, so narrow a gap in r²SCAN with a U was typically a quarter of HSE06's. So it may be several times too narrow, though the only one that we could set against measurement was too wide."]}, "run_times": {"this_property": ["r²SCAN+U single point with electric field gradients (30 atoms, 128 k-points, spin-polarised): 50 s on 16 vCPUs (AMD EPYC).", "r²SCAN+U single point (30 atoms, 128 k-points, spin-polarised): 74 s on 16 vCPUs (AMD EPYC).", "Together these used 33 vCPU-minutes."]}}